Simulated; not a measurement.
{"formula": "Sr2SiO4", "space_group": "Fddd", "property": "elastic stiffness", "method": {"name": "r²SCAN, from the stresses under strains of about 1% with the atoms relaxed, at 0 K", "program": "dft", "known_error": "In our tests of r²SCAN on semiconductors and insulators without moments, the bulk modulus was typically 6% from the measured one (167 crystals), and the shear modulus 4%, mostly too high (57)."}, "notes": ["The constants are the independent ones, in Voigt's notation, with x along a and y in the plane of a and b.", "The first three moduli are a polycrystal's, as Hill's means of Reuss's and Voigt's bounds, and they give the sound speeds and the Debye temperature. The hydrostatic bulk modulus is a single crystal's, in the limit of zero pressure. The minimum conductivity is Cahill's estimate of what vibrations alone would carry in the same solid fully disordered, at high temperature, and isn't the crystal's.", "An elastically stable crystal can still have unstable vibrations.", "The remaining notes are on the crystal's structure and ground state.", "The gap in r²SCAN is typically 20 to 30% too narrow, by our tests."], "caution": "Some of these results are doubtful; see the notes after them.", "structure": {"origin_choice": 2, "cell": {"a": 6.404, "b": 10.188, "c": 12.957}, "sites": [["Sr", "16f", 0.125, 0.4396, 0.125], ["Si", "8a", 0.125, 0.125, 0.125], ["O", "32h", 0.026, 0.2762, 0.4422]], "relaxed_in": "r²SCAN", "starting_structure": "a calculated one from the Open Quantum Materials Database"}, "values": {"bulk_modulus_GPa": 92.3, "shear_modulus_GPa": 30.4, "young_modulus_GPa": 82.3, "poisson_ratio": 0.35, "elastically_stable": true, "elastic_constants_GPa": {"C11": 165, "C12": 52.1, "C13": 63.3, "C22": 143, "C23": 41.9, "C33": 223, "C44": 14.7, "C55": 25.1, "C66": 16.5}, "density_g_per_cm3": 4.2, "hydrostatic_bulk_modulus_GPa": 90.6, "bulk_modulus_bounds_GPa": [90.6, 94.0], "shear_modulus_bounds_GPa": [24.7, 36.2], "universal_anisotropy_index": 2.4, "bulk_over_shear_modulus": 3.03, "young_moduli_along_x_y_z_GPa": [135, 124, 195], "linear_compressibilities_along_x_y_z_per_TPa": [3.52, 4.96, 2.55], "longitudinal_sound_speed_km_per_s": 5.62, "transverse_sound_speed_km_per_s": 2.69, "mean_sound_speed_km_per_s": 3.03, "debye_temperature_K": 365, "minimum_lattice_thermal_conductivity_W_per_m_K": 1.0}, "measured": ["Measured on Sr2SiO4 (phase not stated): density 4.5 g/cm³.", "Measured on Sr2SiO4 (orthorhombic, Pnma): density 4.506 g/cm³.", "Measured on Sr2SiO4 (orthorhombic, Pnma): density 4.5 g/cm³ (298 K)."], "ground_state": {"method": "r²SCAN", "program": "dft", "energy_above_hull_meV_per_atom": 53, "magnetic_order": "none"}, "notes_on_the_results": {"notes": ["The crystal is so anisotropic that its polycrystal's shear modulus, and what follows from that, is only a rough guide.", "The remaining notes are on the crystal's structure and ground state.", "The crystal lies 53 meV per atom above another structure of this formula, one from the Materials Project in space group P2_1/c."]}, "run_times": {"this_property": ["r²SCAN relaxation in a fixed cell for the elastic constants, 7 runs (14 atoms, 96 k-points): from 8 s (2 steps) to 15 s (5 steps) on 16 vCPUs (AMD EPYC), summing to 81 s."]}}